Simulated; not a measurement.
{"formula": "CsTmZnTe3", "space_group": "Cmcm", "property": "dielectric response", "method": {"name": "r²SCAN perturbation theory for the field, and r²SCAN+rVV10 finite displacements for the vibrations, at 0 K", "program": "our DFT code", "known_error": "In our tests against measurements, in r²SCAN, electronic permittivities of main-group and closed-shell compounds were typically 4% too high (65 crystals), and static ones under 20 were 4% off (85, mostly measured at room temperature), but no tested crystal had 4f in the core without being an oxide."}, "notes": ["The indices and the reflectance, at normal incidence, hold well below the gap and above the vibrations, and the polarisability is by Clausius and Mossotti's relation. A single permittivity is a mean over directions, and the single index and the reflectance follow from the mean electronic permittivity. The principal indices are listed lowest first, and the birefringence is their spread.", "Tensors have x along a and y in the plane of a and b, and a Born tensor is that of the atom at its site's listed position, with a row for each direction of the field. An element's sites are numbered in the structure's order.", "The listed frequencies are harmonic, at Γ and transverse, with each degenerate set given once. Stability away from Γ wasn't calculated.", "The values leave out spin–orbit coupling.", "The remaining notes are on the crystal's structure and ground state.", "Tm is calculated as trivalent, with its 4f electrons held in the core, so their moment and levels are left out. Its PAW file is pslibrary's, regenerated with an added f projector that was set by agreement with VASP.", "Tm's empty 4f level may really lie below the conduction band, and narrow the gap.", "The gap in r²SCAN+rVV10 is typically 20 to 30% too narrow, by our tests.", "With spin–orbit coupling a gap in r²SCAN+rVV10 is usually too narrow, so it needn't be nearer the real one than the gap without.", "The ground state's values with spin–orbit coupling are our DFT code's without it, plus the changes that VASP finds in r²SCAN, since our DFT code can't add it with our PAW files that hold 4f electrons in the core."], "caution": "The crystal's structure or ground state is in some doubt; see the notes after the results.", "structure": {"cell": {"a": 4.346, "b": 16.742, "c": 11.509}, "sites": [["Cs", "4c", 0, 0.2549, 0.25], ["Tm", "4a", 0, 0, 0], ["Zn", "4c", 0, 0.5401, 0.25], ["Te", "4c", 0, 0.9419, 0.25], ["Te", "8f", 0, 0.3784, 0.5547]], "relaxed_in": "r²SCAN+rVV10", "starting_structure": "a measured one from the Crystallography Open Database"}, "values": {"static_permittivity": 11.3, "electronic_permittivity": 6.08, "ionic_permittivity": 5.18, "refractive_index": 2.47, "principal_refractive_indices": [2.188, 2.588, 2.598], "birefringence": 0.41, "reflectance_below_the_gap": 0.179, "electronic_polarisability_Å3_per_formula_unit": 31.4, "static_permittivity_tensor": [[13.1, 0, 0], [0, 7.14, 0], [0, 0, 13.5]], "electronic_permittivity_tensor": [[6.7, 0, 0], [0, 4.79, 0], [0, 0, 6.75]], "born_charges_e": [{"site": "Cs", "mean": 1.43, "tensor": [[1.09, 0, 0], [0, 1.93, 0], [0, 0, 1.27]]}, {"site": "Tm", "mean": 3.5, "tensor": [[4.4, 0, 0], [0, 1.61, 0.42], [0, 0.46, 4.49]]}, {"site": "Zn", "mean": 1.54, "tensor": [[1.97, 0, 0], [0, 0.75, 0], [0, 0, 1.91]]}, {"site": "Te1", "mean": -2.2, "tensor": [[-2.26, 0, 0], [0, -1.14, 0], [0, 0, -3.2]]}, {"site": "Te2", "mean": -2.14, "tensor": [[-2.6, 0, 0], [0, -1.58, 0.06], [0, 0.1, -2.23]]}], "infrared_active_frequencies_cm-1": [30, 54, 59, 60, 64, 68, 70, 98, 105, 124, 125, 131, 135, 141, 185, 192], "permittivity_that_each_adds": [0.08, 0.0, 0.0, 0.07, 0.01, 0.86, 0.58, 0.0, 1.64, 0.01, 0.99, 0.43, 0.2, 0.1, 0.09, 0.11], "other_optical_frequencies_cm-1": [39, 42, 45, 49, 61, 64, 66, 92, 95, 105, 109, 118, 129, 130, 136, 164, 191], "highest_polar_longitudinal_frequency_cm-1": 200}, "ground_state": {"method": "r²SCAN+rVV10", "program": "our DFT code", "energy_above_hull_meV_per_atom": 0, "magnetic_order_without_4f_moments": "none"}, "notes_on_the_results": {"notes": ["Of the 5.18 that the ions add to the mean permittivity, 1.64 comes from the vibration at 105 cm⁻¹ (kinetic energy 50% Te and 48% Tm), 0.99 from that at 125 cm⁻¹ (45% Te, 43% Tm and 11% Zn) and 0.86 from that at 68 cm⁻¹ (46% Te, 31% Tm and 15% Zn). The polar vibrations' mean frequency, weighted by what each adds and taken over inverse squares, is 93 cm⁻¹. That leaves out those under 60 cm⁻¹, which together add only 0.09.", "The lowest optical vibration's kinetic energy is 38% Te, 31% Tm and 30% Cs, and the highest one's 64% Zn and 29% Te.", "The structure's symmetry forbids piezoelectricity.", "The remaining notes are on the crystal's structure and ground state.", "The ground state's band edges weren't searched for again with spin–orbit coupling, so its gap with that may be too wide."]}, "run_times": {"this_property": ["Our DFT code, r²SCAN+rVV10 finite-difference Γ-point phonons with their ground state (12 atoms, 48 k-points): 6.3 min on 16 vCPUs (AMD EPYC).", "Our DFT code, r²SCAN DFPT permittivity and Born charges with their ground state (12 atoms, 48 k-points, 768-point k-mesh for the field's response in a reduced basis): 4.7 min on 16 vCPUs (AMD EPYC).", "Together these used 2.9 vCPU-hours."]}}